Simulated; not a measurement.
{"material": "ZrO2 with La on 12.5% of the cation sites and Mo on 6.25% of the cation sites, stress-free", "series": ["Fluorite oxides with 4 La on cation sites and 2 Mo on cation sites, in a cell of 32 formula units, stress-free: the host changes", "ZrO2 with 4 X on cation sites and 2 Mo on cation sites, in a cell of 32 formula units, stress-free: the element X changes", "ZrO2 with 2n La on cation sites and n Mo on cation sites, in a cell of 32 formula units, stress-free: the number n changes"], "method": "Plane-wave PAW DFT in our DFT code, with static nuclei, in a neutral periodic cell of 32 formula units, Zr26La4Mo2O64. Structures were searched with the learned potential PET-MAD, which also proposed the steps, and relaxed on r²SCAN+rVV10's forces at the k-point (¼, ¼, ¼). Values in r²SCAN, PBEsol and LDA are each relaxed again in that functional, on its own lattice, and HSE06's are single points on the r²SCAN+rVV10 structures. Energies, gaps and charges are taken on four k-points that include Γ, after a search for lower electronic states, which also tries spin in the main method, and in the others if the gap is narrow. A gap is between the last filled and the first empty level there, a defect's included. The smooth cutoff is centred at 570 eV, or 510 eV in HSE06. The cell's edges are free and its angles held, but for the monoclinic phase's own. The polar phase's long axis is a, its polar and spacer layers alternate along b, and its polar axis is c. Space groups are those of the pure oxides. Each phase was tested for a plateau by relaxing its atoms further, towards 0.001 eV/Å, and then its cell if they moved, and any fall of over 0.5 meV per formula unit was kept. The cations are in one fixed quasi-random arrangement. Coordinations are Hoppe's effective ones, with their weighted bond lengths. The search for the tetragonal phase leans against forms in which Hf and Zr lose their eighth bond, and of two searches for a sevenfold phase, one that keeps it whole is preferred to one that half collapses. Two cells' levels are lined up by the mean electrostatic potential at their O atoms. There is no vibrational, surface or interface energy.", "known_errors": ["The checks against measurements give mean differences, for r²SCAN+rVV10 unless another method is named. Our marks were set beforehand. A value's is in brackets, and changes between compositions or stresses have to be within 50% of their size, with 80% going the right way.", "The polar phase's lattice constants, against measured ones of HfO2 with Ce, Y or Zr and of ZrO2: 0.6% off on 16 values (mark 1%). This met our marks.", "The HSE06 gap, against a film of Hf0.5Zr0.5O2: 6% too high on 1 value (mark 10%). This met our marks.", "The tetragonal phase's energy over the monoclinic's at 0 K, against the heats of that change in hot HfO2 and ZrO2: 28% too high on 2 values (mark 30%); the change is 98% off. This missed our marks.", "Whether the dopants with which one lab found a high remanent polarisation (Y, La, Sr, Ba, Nd, Sm and Er) favour polar over monoclinic HfO2, at 6.25%, more than those with a low one (Al, Ga, In, Mg, Co and Ni): 42 of 42 pairs go the right way. This met our marks. The order within either group wasn't tested.", "Which way HfO2's phases move with more Y, Sr, Ba, Mg or Ce, against experiment: 5 of 6 go the right way. This met our marks. The wrong one is Mg's.", "Other dopants weren't checked, nor the effects of vacancies or strain.", "VASP's r²SCAN+rVV10 differs by 6% on 23 energies (of 36 meV per formula unit on average).", "In undoped crystals, on 33 energies (of 47 meV per formula unit on average), the differences from the RPA are 6% for r²SCAN+rVV10, 33% for r²SCAN, 13% for PBEsol, 35% for LDA and 50% for HSE06.", "A doped cell's stress-free phases are searched twice, the second time harder. So a lower form may remain.", "Another quasi-random arrangement of the dopants changed 84 energies between phases by 24% on average, and 28 meV per formula unit at most."], "doubts": ["Some of these results are doubtful; see the notes after them."], "energy_over_the_polar_phase_meV_per_formula_unit": {"monoclinic (P2₁/c)": {"r²SCAN+rVV10": -17.8, "r²SCAN": -32.7, "PBEsol": -27.2, "LDA": -12.1, "HSE06": -45.9, "methods_agree_on_the_sign": "yes"}, "antipolar orthorhombic (Pbca)": {"r²SCAN+rVV10": 2.9, "r²SCAN": 9.5, "PBEsol": 4.7, "LDA": 0.4, "HSE06": 13.9, "methods_agree_on_the_sign": "too close to tell"}, "tetragonal (P4₂/nmc)": {"r²SCAN+rVV10": -35.4, "r²SCAN": -34.2, "PBEsol": -34.4, "LDA": -47.7, "HSE06": -35.5, "methods_agree_on_the_sign": "yes"}}, "lowest_of_these": {"r²SCAN+rVV10": "tetragonal", "r²SCAN": "tetragonal or monoclinic (within 2 meV)", "PBEsol": "tetragonal", "LDA": "tetragonal", "HSE06": "monoclinic"}, "r²SCAN+rVV10_over_the_polar_phase_in_two_other_quasi_random_arrangements_searched_once_meV_per_formula_unit": [{"monoclinic": -4.3, "antipolar": 23.8, "tetragonal": -8.2}, "no polar phase was found"], "changes": {"from": "ZrO2, stress-free", "the monoclinic (P2₁/c) phase's energy over the polar phase's, in meV per formula unit": {"r²SCAN+rVV10": 16.4, "r²SCAN": 17.7, "PBEsol": 25.5, "LDA": 27.4, "HSE06": 16.8, "methods_agree_on_the_sign": "yes"}, "the antipolar orthorhombic (Pbca) phase's energy over the polar phase's, in meV per formula unit": {"r²SCAN+rVV10": 16.7, "r²SCAN": 19.5, "PBEsol": 15.9, "LDA": 13.6, "HSE06": 21.3, "methods_agree_on_the_sign": "yes"}, "the tetragonal (P4₂/nmc) phase's energy over the polar phase's, in meV per formula unit": {"r²SCAN+rVV10": -62.2, "r²SCAN": -64.6, "PBEsol": -60.4, "LDA": -57.8, "HSE06": -67.2, "methods_agree_on_the_sign": "yes"}, "the polar phase's gap, in eV": {"r²SCAN+rVV10": -2.17, "r²SCAN": -2.14, "PBEsol": -1.92, "LDA": -1.98, "HSE06": -2.31, "methods_agree_on_the_sign": "yes"}, "the polar phase's last filled and first empty levels, in eV": {"HSE06": [0.11, -2.2]}}, "phases": {"polar orthorhombic (Pca2₁)": {"search": "PET-MAD relaxed 51 starts, of which 50 kept this phase, and r²SCAN+rVV10 refined 3.", "r²SCAN+rVV10": {"a_b_c_A": [5.355, 5.145, 5.158], "volume_per_cation_site_A3": 35.53, "by_element": {"La": {"coordination": 6.8, "bond_A": 2.388, "bader_charge_e": 2.16}, "Zr": {"coordination": 6.4, "bond_A": 2.144, "bader_charge_e": 2.68}, "Mo": {"coordination": 4.7, "bond_A": 1.876, "bader_charge_e": 2.83}, "O": {"coordination": 3.0, "bond_A": 2.125, "bader_charge_e": -1.31}}, "mean_anion_shifts_from_fluorite_A": {"tetragonal_along_a": 0.362, "polar_along_c": 0.247, "antipolar_along_c": 0.243}, "rms_shift_from_the_pure_phase_A": 0.19}, "r²SCAN": {"a_b_c_A": [5.383, 5.157, 5.174]}, "PBEsol": {"a_b_c_A": [5.335, 5.132, 5.145]}, "LDA": {"a_b_c_A": [5.279, 5.093, 5.107]}, "gap_eV": {"r²SCAN+rVV10": 2.23, "r²SCAN": 2.26, "PBEsol": 1.95, "LDA": 1.92, "HSE06": 3.21}}, "monoclinic (P2₁/c)": {"search": "PET-MAD relaxed 51 starts, of which 50 kept this phase, and r²SCAN+rVV10 refined 2.", "r²SCAN+rVV10": {"a_b_c_A": [5.466, 5.215, 5.175], "angles_deg": [90.0, 90.0, 96.5], "volume_per_cation_site_A3": 36.64, "by_element": {"La": {"coordination": 6.9, "bond_A": 2.402, "bader_charge_e": 2.16}, "Zr": {"coordination": 6.1, "bond_A": 2.126, "bader_charge_e": 2.68}, "Mo": {"coordination": 5.3, "bond_A": 1.89, "bader_charge_e": 2.88}, "O": {"coordination": 2.9, "bond_A": 2.11, "bader_charge_e": -1.31}}}, "r²SCAN": {"a_b_c_A": [5.499, 5.233, 5.191], "angles_deg": [90.0, 90.0, 96.7]}, "PBEsol": {"a_b_c_A": [5.444, 5.21, 5.181], "angles_deg": [90.0, 90.0, 97.4]}, "LDA": {"a_b_c_A": [5.38, 5.171, 5.138], "angles_deg": [90.0, 90.0, 97.4]}, "gap_eV": {"r²SCAN+rVV10": 2.37, "r²SCAN": 2.41, "PBEsol": 2.09, "LDA": 2.01, "HSE06": 3.34}, "last_filled_and_first_empty_levels'_shifts_from_the_polar_phase_eV": {"HSE06": [-0.1, 0.03]}}, "antipolar orthorhombic (Pbca)": {"search": "PET-MAD relaxed 51 starts, of which 51 kept this phase, and r²SCAN+rVV10 refined 2.", "r²SCAN+rVV10": {"a_b_c_A": [5.32, 5.117, 5.154], "volume_per_cation_site_A3": 35.08, "by_element": {"La": {"coordination": 6.9, "bond_A": 2.389, "bader_charge_e": 2.16}, "Zr": {"coordination": 6.6, "bond_A": 2.151, "bader_charge_e": 2.68}, "Mo": {"coordination": 5.5, "bond_A": 1.926, "bader_charge_e": 2.83}, "O": {"coordination": 3.1, "bond_A": 2.136, "bader_charge_e": -1.31}}}, "r²SCAN": {"a_b_c_A": [5.331, 5.134, 5.171]}, "PBEsol": {"a_b_c_A": [5.304, 5.107, 5.142]}, "LDA": {"a_b_c_A": [5.263, 5.067, 5.099]}, "gap_eV": {"r²SCAN+rVV10": 2.11, "r²SCAN": 2.15, "PBEsol": 1.87, "LDA": 1.84, "HSE06": 3.09}, "last_filled_and_first_empty_levels'_shifts_from_the_polar_phase_eV": {"HSE06": [0.07, -0.05]}}, "tetragonal (P4₂/nmc)": {"search": "PET-MAD relaxed 75 starts, of which 75 kept this phase, and r²SCAN+rVV10 refined 4.", "r²SCAN+rVV10": {"a_b_c_A": [5.3, 5.17, 5.154], "volume_per_cation_site_A3": 35.31, "by_element": {"La": {"coordination": 7.7, "bond_A": 2.422, "bader_charge_e": 2.16}, "Zr": {"coordination": 6.5, "bond_A": 2.152, "bader_charge_e": 2.69}, "Mo": {"coordination": 4.4, "bond_A": 1.826, "bader_charge_e": 2.84}, "O": {"coordination": 3.0, "bond_A": 2.128, "bader_charge_e": -1.32}}, "rms_shift_from_the_pure_phase_A": 0.28, "share_of_Hf_and_Zr_with_eight_bonds_of_those_that_vacancies_allow": 0.65}, "r²SCAN": {"a_b_c_A": [5.351, 5.177, 5.174]}, "PBEsol": {"a_b_c_A": [5.274, 5.157, 5.142]}, "LDA": {"a_b_c_A": [5.172, 5.134, 5.094]}, "gap_eV": {"r²SCAN+rVV10": 2.55, "r²SCAN": 2.71, "PBEsol": 2.23, "LDA": 2.3, "HSE06": 3.57}, "last_filled_and_first_empty_levels'_shifts_from_the_polar_phase_eV": {"HSE06": [-0.02, 0.33]}}, "non-polar orthorhombic (Pbcn)": {"search": "PET-MAD relaxed 27 starts, of which 0 kept this phase, and r²SCAN+rVV10 refined 2.", "not_found": "In r²SCAN+rVV10 it relaxed to a structure nearer to the tetragonal phase. It ended 0.29 Å rms from the pure tetragonal phase, with 1 atom over 0.7 Å from its sites, and 19% of the way to the Pbcn phase. That end lies at -26.2 meV per formula unit from the polar phase."}}, "r²SCAN+rVV10_structure_of_the_polar_phase": {"cell_A": [[10.71, 0.0, 0.0], [0.0, 10.289, 0.0], [0.0, 0.0, 10.316]], "fractional_positions": {"La": "0.0112 0.9994 0.9954; 0.5010 0.4992 0.5102; 0.4925 0.7540 0.7538; 0.7413 0.5022 0.2521", "Zr": "0.0108 0.0096 0.5030; 0.9863 0.2434 0.2508; 0.9908 0.2475 0.7495; 0.0151 0.5055 0.9980; 0.0125 0.5174 0.4994; 0.9808 0.7457 0.2565; 0.9817 0.7425 0.7468; 0.2281 0.0021 0.2574; 0.2357 0.0105 0.7465; 0.2611 0.2432 0.9898; 0.2600 0.2379 0.5004; 0.2315 0.5150 0.7458; 0.2714 0.7423 0.0042; 0.2589 0.7458 0.4982; 0.5262 0.0067 0.0020; 0.5071 0.0011 0.4977; 0.4872 0.2394 0.7543; 0.5121 0.5078 0.9917; 0.4885 0.7439 0.2443; 0.7422 0.0051 0.2506; 0.7360 0.0166 0.7424; 0.7697 0.2407 0.9999; 0.7753 0.2484 0.5088; 0.7393 0.5076 0.7534; 0.7643 0.7346 0.9958; 0.7591 0.7478 0.4994", "Mo": "0.2328 0.5097 0.2461; 0.4891 0.2276 0.2559", "O": "0.1494 0.1502 0.1336; 0.1103 0.1439 0.3803; 0.1379 0.1432 0.6228; 0.1281 0.1546 0.8672; 0.0695 0.4199 0.1853; 0.1910 0.4137 0.4057; 0.0785 0.4052 0.6622; 0.1799 0.4058 0.9211; 0.1526 0.6307 0.1323; 0.1105 0.6435 0.3736; 0.1275 0.6491 0.6237; 0.1110 0.6390 0.8763; 0.0784 0.8947 0.1864; 0.1731 0.9099 0.4287; 0.0629 0.9121 0.6783; 0.1950 0.8920 0.9076; 0.3998 0.1341 0.1331; 0.3593 0.0976 0.3754; 0.3861 0.1220 0.6204; 0.3682 0.1004 0.8790; 0.2999 0.3740 0.1691; 0.4200 0.3205 0.3871; 0.3283 0.3573 0.6541; 0.4249 0.3397 0.9260; 0.3876 0.6008 0.1300; 0.3421 0.6093 0.3587; 0.3574 0.6187 0.6269; 0.3615 0.6011 0.8833; 0.3193 0.8469 0.1824; 0.4298 0.8357 0.4266; 0.3159 0.8677 0.6511; 0.4344 0.8399 0.9604; 0.6447 0.1357 0.1227; 0.5987 0.1387 0.3592; 0.6398 0.1578 0.6189; 0.6144 0.1414 0.8725; 0.5462 0.3672 0.1739; 0.6731 0.3850 0.4325; 0.5737 0.4068 0.7123; 0.6813 0.4042 0.9488; 0.6215 0.6436 0.1189; 0.6132 0.6624 0.3761; 0.6515 0.6363 0.6262; 0.6264 0.6298 0.8809; 0.5711 0.9118 0.1803; 0.6787 0.9190 0.4287; 0.5707 0.9368 0.6685; 0.6749 0.9023 0.9156; 0.8843 0.1078 0.1388; 0.8604 0.1181 0.3794; 0.8920 0.1130 0.6279; 0.8580 0.1195 0.8664; 0.8416 0.3382 0.1563; 0.9325 0.3565 0.4170; 0.8303 0.3494 0.6744; 0.9383 0.3430 0.9196; 0.9003 0.6234 0.1182; 0.8703 0.6229 0.3861; 0.8885 0.6096 0.6278; 0.8663 0.5942 0.8778; 0.8182 0.8460 0.1673; 0.9218 0.8584 0.4165; 0.8157 0.8504 0.6679; 0.9140 0.8266 0.9092"}}, "notes_on_the_results": {"doubts": ["The cell that is listed as the monoclinic phase is strongly distorted, and lies 44% of the way to the tetragonal phase.", "The cell that is listed as tetragonal is so only on average. It has distorted with the cell's own period, and only 65% of the Hf and Zr that could have eight bonds keep them. An undistorted tetragonal phase would lie higher."]}, "run_times": ["one phase's search with PET-MAD, and its r²SCAN+rVV10 relaxations in our DFT code, 20 runs (96 atoms): 192 to 977 s each on 8 vCPUs (AMD EPYC 9755, Intel Xeon, Intel Xeon 6975P-C).", "tighter r²SCAN+rVV10 relaxations of the phases in our DFT code, 10 runs (96 atoms): 50 to 92 s each on 8 vCPUs (AMD EPYC 9755, Intel Xeon 6975P-C).", "r²SCAN+rVV10 single points in our DFT code, with a search for lower electronic states and Bader charges (96 atoms): 1,500 s on 8 vCPUs (AMD EPYC 9755).", "the phases, bands and saddle relaxed again in r²SCAN, in our DFT code, with steps from PET-MAD (96 atoms): 1,749 s on 8 vCPUs (AMD EPYC 9755).", "tighter r²SCAN relaxations of the phases in our DFT code (96 atoms): 242 s on 8 vCPUs (AMD EPYC 9755).", "r²SCAN single points in our DFT code, with a search for lower electronic states (96 atoms): 564 s on 8 vCPUs (AMD EPYC 9755).", "the phases, bands and saddle relaxed again in PBEsol, in our DFT code, with steps from PET-MAD (96 atoms): 1,760 s on 8 vCPUs (AMD EPYC 9755).", "tighter PBEsol relaxations of the phases in our DFT code (96 atoms): 227 s on 8 vCPUs (AMD EPYC 9755).", "PBEsol single points in our DFT code, with a search for lower electronic states (96 atoms): 153 s on 8 vCPUs (AMD EPYC 9755).", "the phases, bands and saddle relaxed again in LDA, in our DFT code, with steps from PET-MAD (96 atoms): 1,700 s on 8 vCPUs (AMD EPYC 9755).", "tighter LDA relaxations of the phases in our DFT code (96 atoms): 182 s on 8 vCPUs (AMD EPYC 9755).", "LDA single points in our DFT code, with a search for lower electronic states (96 atoms): 119 s on 8 vCPUs (AMD EPYC 9755).", "HSE06 single points in our DFT code, with a search for lower electronic states, 2 runs (96 atoms): 27 to 56 s each on one H100.", "r²SCAN+rVV10 single points in our DFT code, with a search for lower electronic states (96 atoms): 218 s on 8 vCPUs (AMD EPYC 9755)."]}